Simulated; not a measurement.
{"material": "Ni₃Ge on c-BN(001)", "family": "contacts to nitride semiconductors", "design": {"semiconductor": "c-BN", "face": "(001)", "contact": "Ni3Ge"}, "name": "Ni₃Ge on c-BN(001)", "semiconductor": "c-BN", "semiconductor_face": "(001)", "contact": "Ni3Ge", "contact_structure": "Cu₃Au type", "contact_space_group": "Pm-3m", "spin": "none, so any magnetic order is left out", "terminating_element": null, "segregated_element": null, "method": "Periodic cells of alternating semiconductor and contact, each with two interfaces and its own orientation of the contact, which takes the strain. The learned potential PET-MAD chose each cell's endings and arrangement. Our DFT code then relaxed all but the semiconductor's middle in r²SCAN (PAW, 480 eV). A barrier joins r²SCAN's Fermi level to the bulk's HSE06 band edges through the electrostatic potential in that middle, with spin–orbit coupling in the valence edge. It and the interface energy are means of the cell's two interfaces. The interface energy is against the bulk semiconductor and the strained contact, whose strain energy is the learned potential's, at the chemical potentials given, which are in the middle of any range that is left free, and against the pure element for any added atoms. That with no reservoir has each cell at the potentials that favour it least, of those that the two crystals allow. A relaxation has settled once its forces are under 0.12 eV/Å and the next step promises under 0.03 eV, or once they are under 0.35 eV/Å and two steps have gained under 0.03 eV.", "check_against_measurements": {"summary": "This method failed its comparison with measurements on such contacts. Against published electron barriers of 13 contacts on GaN and AlN, it was 1.16 eV off (root mean square), though studies of n-type and p-type layers differ by more than that among themselves. Within one study, the difference between two contacts was 1.00 eV off, which is worse than the 0.42 eV of predicting none. AlGaN₂, BN, most compounds and interface energies are unchecked. That comparison came before the search was made to favour stoichiometric faces, and a rerun of most of its cases was still worse than predicting none. The calculated gaps of GaN and AlN are 3.15 and 5.61 eV, against a measured 3.43 (Liu et al., MRS Proceedings) and 6.02 (Physical Review B 82, 075208, 2010). So these values are this method's, and aren't known to be a real contact's.", "properties": {}}, "notes": ["with one cell, the barrier is that of the arrangement found, and another search could give a different one", "every interface is clean and at 0 K; the search lets the outer 3 to 4 Å of each crystal mix, which for a reactive metal can take up most or all of the contact, as that may be only 11 Å thick", "the search is short and can miss the lowest arrangement, and the barriers have no image lowering or band bending", "the k-mesh is shifted to leave out the zone's centre, so states at a band's very edge aren't sampled; a negative barrier means that the Fermi level lies in the band, and its size is rough", "VASP supplied the band edges' small steps from the k-mesh to the true extrema, and the spin–orbit shift", "in choosing the cells, any more or less N than a stoichiometric face has was priced at whichever end of the semiconductor's range of chemical potentials favours it least"], "electron_barrier_eV": 3.59, "hole_barrier_eV": 2.19, "hse06_band_gap_eV": 5.78, "interface_energy_J_per_m2": 4.08, "interface_energy_with_no_reservoir_J_per_m2": 4.08, "values_are": "means over the cells", "cells_without_a_result": 0, "barrier_standard_error_eV": 0.27, "barrier_standard_error_is": "from the 0.27 eV by which such a contact's cells usually scatter", "chemical_potentials_against_the_elements_eV": {"B": -1.32, "N": -1.32, "Ni": -0.16, "Ge": -0.49}, "cells": [{"contact_face": "(100)", "contact_strains_percent": [2.3, 2.3], "area_angstrom2": 26.1, "formula": "B36Ge8N36Ni24", "electron_barrier_eV": 3.59, "hole_barrier_eV": 2.19, "interface_energy_J_per_m2": 4.08, "rough_electron_barriers_at_the_semiconductors_upper_and_lower_faces_from_the_field_in_its_middle_eV": [3.73, 3.46], "k_mesh": [6, 6, 1], "largest_force_eV_per_angstrom": 0.289, "relaxation_settled": true, "thickest_mixed_layer_angstrom": 0.0, "contact_atoms": 32, "contact_atoms_over_3.6_angstrom_from_the_semiconductors": 20, "structure_from_the_learned_potential": {"lattice_angstrom": [[5.11, 0.0, 0.0], [0.0, 5.11, 0.0], [-0.811, -1.27, 30.803]], "species": ["Ni", "Ni", "Ni", "Ni", "Ge", "Ge", "Ni", "Ni", "N", "N", "B", "B", "B", "B", "N", "N", "N", "N", "B", "B", "B", "B", "N", "N", "N", "N", "B", "B", "B", "B", "N", "N", "N", "N", "B", "B", "B", "B", "N", "N", "N", "N", "B", "B", "B", "B", "N", "N", "N", "N", "B", "B", "B", "B", "N", "N", "N", "N", "B", "B", "B", "B", "N", "N", "N", "N", "B", "B", "B", "B", "N", "N", "N", "N", "B", "B", "B", "B", "N", "N", "Ni", "Ni", "Ni", "Ni", "Ge", "Ni", "Ni", "Ge", "Ni", "Ni", "Ni", "Ni", "Ni", "Ni", "Ge", "Ge", "Ni", "Ni", "Ni", "Ni", "Ni", "Ni", "Ge", "Ge"], "cartesian_positions_angstrom": [[2.546, 2.552, -11.297], [5.101, 2.55, -11.318], [5.102, 5.104, -11.06], [2.548, 5.107, -11.038], [3.83, 3.527, -9.605], [1.265, 1.576, -9.603], [3.835, 0.514, -8.755], [1.276, 4.594, -8.755], [3.832, 2.414, -8.064], [1.275, 2.694, -8.064], [2.554, 2.554, -7.239], [5.109, 2.556, -7.238], [5.107, 5.11, -7.195], [2.554, -0.001, -7.197], [2.535, 1.263, -6.314], [2.572, 3.845, -6.314], [5.09, 3.846, -6.313], [0.016, 1.264, -6.313], [3.832, 1.271, -5.41], [1.277, 3.839, -5.412], [1.277, 1.27, -5.401], [3.831, 3.84, -5.401], [1.276, 2.557, -4.518], [3.831, 2.553, -4.517], [3.831, 0.001, -4.506], [1.277, 5.107, -4.506], [2.554, 2.555, -3.611], [2.554, 0.0, -3.605], [5.109, 2.555, -3.611], [5.11, 0.0, -3.606], [2.555, 3.832, -2.71], [2.555, 1.278, -2.71], [5.11, 3.832, -2.71], [5.11, 1.278, -2.71], [3.832, 1.278, -1.807], [3.832, 3.832, -1.807], [1.278, 1.278, -1.807], [1.278, 3.832, -1.807], [3.832, 2.555, -0.903], [3.832, 5.11, -0.903], [1.278, 2.555, -0.903], [1.278, 5.11, -0.903], [0.0, 0.0, 0.0], [0.0, 2.555, 0.0], [2.555, 0.0, 0.0], [2.555, 2.555, 0.0], [0.0, 1.278, 0.903], [0.0, 3.832, 0.903], [2.555, 1.278, 0.903], [2.555, 3.832, 0.903], [1.278, 3.832, 1.807], [1.278, 1.278, 1.807], [3.832, 3.832, 1.807], [3.832, 1.278, 1.807], [1.278, 5.11, 2.71], [1.278, 2.555, 2.71], [3.832, 5.11, 2.71], [3.832, 2.555, 2.71], [2.564, 2.555, 3.604], [2.564, 0.0, 3.604], [-0.007, 2.555, 3.613], [-0.008, 0.0, 3.613], [2.567, 3.833, 4.503], [2.567, 1.277, 4.502], [5.099, 3.832, 4.52], [5.099, 1.277, 4.52], [1.289, 3.832, 5.376], [1.289, 1.277, 5.376], [3.823, 3.833, 5.437], [3.823, 1.276, 5.437], [1.296, 2.554, 6.251], [1.298, 5.11, 6.255], [3.814, 5.11, 6.372], [3.81, 2.554, 6.371], [2.505, 2.555, 7.205], [2.513, -0.002, 7.207], [0.055, 2.553, 7.223], [0.057, -0.001, 7.229], [0.202, 3.824, 8.022], [0.2, 1.282, 8.026], [2.0, 3.835, 8.759], [2.001, 1.27, 8.761], [4.313, 1.244, 9.565], [4.302, 3.873, 9.548], [2.953, 2.562, 10.978], [0.658, 2.584, 10.989], [2.847, 5.095, 11.005], [0.533, 5.104, 11.064], [1.738, 3.832, 12.84], [4.288, 1.291, 12.598], [1.739, 1.29, 12.785], [4.287, 3.828, 12.648], [3.085, 5.161, 14.446], [0.385, 2.512, 14.45], [0.435, 5.131, 14.446], [3.04, 2.54, 14.454], [1.735, 3.836, 16.079], [4.29, 1.28, 16.27], [1.735, 1.281, 16.197], [4.291, 3.838, 16.153], [2.986, 5.016, 17.897], [0.486, 2.655, 17.896], [0.468, 5.053, 17.887], [3.006, 2.618, 17.886]]}, "structure_relaxed_in_r2scan": {"lattice_angstrom": [[5.11, 0.0, 0.0], [0.0, 5.11, 0.0], [-0.827, -1.274, 30.783]], "species": ["Ni", "Ni", "Ni", "Ni", "Ge", "Ge", "Ni", "Ni", "N", "N", "B", "B", "B", "B", "N", "N", "N", "N", "B", "B", "B", "B", "N", "N", "N", "N", "B", "B", "B", "B", "N", "N", "N", "N", "B", "B", "B", "B", "N", "N", "N", "N", "B", "B", "B", "B", "N", "N", "N", "N", "B", "B", "B", "B", "N", "N", "N", "N", "B", "B", "B", "B", "N", "N", "N", "N", "B", "B", "B", "B", "N", "N", "N", "N", "B", "B", "B", "B", "N", "N", "Ni", "Ni", "Ni", "Ni", "Ge", "Ni", "Ni", "Ge", "Ni", "Ni", "Ni", "Ni", "Ni", "Ni", "Ge", "Ge", "Ni", "Ni", "Ni", "Ni", "Ni", "Ni", "Ge", "Ge"], "cartesian_positions_angstrom": [[2.548, 2.558, -11.266], [5.108, 2.556, -11.294], [5.108, 5.111, -11.073], [2.551, 5.112, -11.049], [3.837, 3.551, -9.606], [1.266, 1.556, -9.605], [3.833, 0.552, -8.81], [1.277, 4.552, -8.81], [3.833, 2.425, -8.09], [1.278, 2.678, -8.083], [2.558, 2.556, -7.254], [5.108, 2.555, -7.253], [5.108, 5.11, -7.215], [2.554, 0.002, -7.216], [2.54, 1.263, -6.329], [2.566, 3.85, -6.33], [5.097, 3.848, -6.33], [0.014, 1.262, -6.329], [3.832, 1.27, -5.421], [1.277, 3.839, -5.422], [1.277, 1.27, -5.411], [3.832, 3.842, -5.416], [1.278, 2.561, -4.518], [3.832, 2.553, -4.52], [3.833, 0.003, -4.508], [1.278, 5.104, -4.51], [2.555, 2.554, -3.615], [2.554, 0.0, -3.611], [5.11, 2.555, -3.616], [5.111, -0.0, -3.61], [2.555, 3.832, -2.71], [2.555, 1.278, -2.71], [5.11, 3.832, -2.71], [5.11, 1.278, -2.71], [3.832, 1.278, -1.807], [3.832, 3.832, -1.807], [1.278, 1.278, -1.807], [1.278, 3.832, -1.807], [3.832, 2.555, -0.903], [3.832, 5.11, -0.903], [1.278, 2.555, -0.903], [1.278, 5.11, -0.903], [0.0, 0.0, 0.0], [0.0, 2.555, 0.0], [2.555, 0.0, 0.0], [2.555, 2.555, 0.0], [0.0, 1.278, 0.903], [0.0, 3.832, 0.903], [2.555, 1.278, 0.903], [2.555, 3.832, 0.903], [1.278, 3.832, 1.807], [1.278, 1.278, 1.807], [3.832, 3.832, 1.807], [3.832, 1.278, 1.807], [1.278, 5.11, 2.71], [1.278, 2.555, 2.71], [3.832, 5.11, 2.71], [3.832, 2.555, 2.71], [2.563, 2.553, 3.606], [2.563, -0.002, 3.603], [-0.008, 2.555, 3.616], [-0.008, -0.002, 3.615], [2.569, 3.832, 4.5], [2.568, 1.273, 4.5], [5.101, 3.831, 4.523], [5.101, 1.276, 4.52], [1.292, 3.834, 5.383], [1.291, 1.278, 5.384], [3.821, 3.829, 5.445], [3.822, 1.275, 5.443], [1.302, 2.556, 6.256], [1.292, 5.111, 6.256], [3.816, 5.108, 6.371], [3.81, 2.551, 6.371], [2.504, 2.551, 7.212], [2.508, -0.005, 7.204], [0.058, 2.55, 7.232], [0.06, -0.003, 7.237], [0.203, 3.82, 8.041], [0.202, 1.28, 8.048], [1.989, 3.84, 8.788], [1.995, 1.261, 8.789], [4.309, 1.23, 9.578], [4.287, 3.897, 9.544], [2.943, 2.566, 10.957], [0.648, 2.601, 11.006], [2.842, 5.084, 11.019], [0.535, 5.099, 11.072], [1.722, 3.835, 12.858], [4.269, 1.288, 12.579], [1.725, 1.293, 12.778], [4.267, 3.833, 12.659], [3.074, 5.178, 14.448], [0.371, 2.498, 14.454], [0.41, 5.144, 14.443], [3.04, 2.534, 14.445], [1.723, 3.838, 16.055], [4.278, 1.284, 16.29], [1.723, 1.282, 16.201], [4.277, 3.84, 16.146], [2.971, 5.028, 17.895], [0.478, 2.649, 17.89], [0.465, 5.042, 17.874], [2.986, 2.634, 17.878]]}}], "run_times": ["structure search with the learned potential PET-MAD (104 atoms): 1,136 s on 16 vCPUs (AMD EPYC).", "r²SCAN relaxation in our DFT code (104 atoms): 232 s on 16 vCPUs (Intel Xeon).", "r²SCAN single point in our DFT code (104 atoms): 412 s on 16 vCPUs (AMD EPYC)."]}